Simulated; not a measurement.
{"formula": "Ca8Pd2Au", "space_group": "Cm", "property": "electric field gradients and quadrupole couplings", "method": {"name": "r²SCAN", "program": "our DFT code", "known_error": "These runs use's own PAW data, which differ from the ground state's."}, "notes": ["The gradients are for atoms at rest. Vzz is the tensor's principal value of largest size. A coupling is the size of eQVzz/h, for the isotope's tabulated quadrupole moment Q (Stone, IAEA, INDC(NDS)-0833, 2021). A site's number counts its element's sites in the structure's order.", "Spin–orbit coupling is left out, which can move the gradients at and beside Au. In our tests it moved some heavy elements' by next to nothing, and Bi's in Bi₂Se₃ by over half."], "caution": "Some of these results are doubtful; see the notes after them.", "structure": {"cell": {"a": 8.793, "b": 13.13, "c": 6.299, "beta": 107.75}, "sites": [["Ca", "2a", 0, 0, 0], ["Ca", "2a", 0.2768, 0, 0.6162], ["Ca", "4b", 0.132, 0.2829, 0.7971], ["Ca", "4b", 0.3426, 0.3678, 0.3914], ["Ca", "4b", 0.4295, 0.1341, 0.1962], ["Pd", "4b", 0.1428, 0.1866, 0.3175], ["Au", "2a", 0.6346, 0, 0.9922]], "relaxed_in": "r²SCAN", "starting_structure": "a calculated one from the Alexandria database"}, "values": {"sites": {"Ca1": {"Vzz_1e21_V_per_m2": 1.25, "asymmetry": 0.42, "isotope": "43Ca", "quadrupole_coupling_size_MHz": 1.24, "highest_NQR_line_MHz": 0.26}, "Ca2": {"Vzz_1e21_V_per_m2": 2.36, "asymmetry": 0.16, "isotope": "43Ca", "quadrupole_coupling_size_MHz": 2.32, "highest_NQR_line_MHz": 0.497}, "Ca3": {"Vzz_1e21_V_per_m2": -2.37, "asymmetry": 0.78, "isotope": "43Ca", "quadrupole_coupling_size_MHz": 2.34, "highest_NQR_line_MHz": 0.469}, "Ca4": {"Vzz_1e21_V_per_m2": 1.47, "asymmetry": 0.74, "isotope": "43Ca", "quadrupole_coupling_size_MHz": 1.45, "highest_NQR_line_MHz": 0.292}, "Ca5": {"Vzz_1e21_V_per_m2": 3.07, "asymmetry": 0.41, "isotope": "43Ca", "quadrupole_coupling_size_MHz": 3.03, "highest_NQR_line_MHz": 0.637}, "Pd": {"Vzz_1e21_V_per_m2": -7.36, "asymmetry": 0.45, "isotope": "105Pd", "quadrupole_coupling_size_MHz": 117, "highest_NQR_line_MHz": 34.0}, "Au": {"Vzz_1e21_V_per_m2": -7.2, "asymmetry": 0.56, "Vzz_axis": "towards a neighbouring Ca", "isotope": "197Au", "quadrupole_coupling_size_MHz": 95.2, "highest_NQR_line_MHz": 50.0}}}, "ground_state": {"method": "r²SCAN", "program": "our DFT code", "energy_above_hull_meV_per_atom": 75, "magnetic_order": "none"}, "notes_on_the_results": {"notes": ["By Löwdin's projections in our DFT code, Au's d orbitals hold 9.69 electrons, and dxy + dx²−y² − (dxz + dyz)/2 − dz² is 0.00, with z along the axis of Vzz. These counts move charge from anions to cations, so they compare only between sites with like neighbours, and to about 0.03 electron. A positive imbalance makes Vzz more positive, but uneven p orbitals, which aren't counted, often outweigh it.", "The gradient at Pd is what is left of large parts that cancel. In our repeats of gradients over 0.3 × 10²¹ V/m² that passed our other checks, our DFT code's and VASP's sizes differed by over a quarter at 3 of 36 sites of Pd.", "The gradient at Au is less sure than the known error says. Those of linear gold(I) were 11 to 38% too small, and those of square-planar gold(III) up to 1.9 mm/s off, most of all where the measured one is near zero.", "At Ca1, Ca2, Ca3, Ca4, Ca5 and Pd, a coarser mesh of k-points may change the gradient by up to a quarter, or by 0.04 × 10²¹ V/m² where it is small."]}, "run_times": {"this_property": ["Our DFT code, r²SCAN single point with electric field gradients (11 atoms, 576 k-points): 6.9 min on 4 vCPUs (Intel Xeon).", "Our DFT code, r²SCAN single point with electric field gradients on a coarser k-mesh as a check (11 atoms, 270 k-points): 93 s on 4 vCPUs (Intel Xeon).", "Our DFT code, r²SCAN single point (11 atoms, 270 k-points): 32 s on 16 vCPUs (AMD EPYC).", "Together these used 42 vCPU-minutes."]}}